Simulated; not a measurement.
{"formula": "Pb4FeSb6S14", "space_group": "P2_1/c", "property": "the electronic and static permittivities, Born charges and optical vibrations at Γ", "method": {"name": "the dielectric response, starting from the crystal as relaxed in B3LYP", "program": "our DFT code", "as_run": ["Our DFT code calculated the response to a field by perturbation theory in B3LYP, for the relaxed crystal, in its magnetic order."], "in_general": "Perturbation theory gives the electronic permittivity and, except in most magnets, the Born charges. Where it can't take the ground state's functional, another stands in. Harmonic vibrations give the ions' part. Against measurements, r²SCAN's electronic permittivity was typically 5% off (HSE06's 2%), at worst 31% high or 66% low, and the top frequency 3%. Across 120 crystals, r²SCAN's static permittivity was typically 4% off below 20, and 21% above. Our DFT code gives the electrons' response and force constants. A repeat uses VASP. Our own scripts take slopes where runs give only forces or Berry phases, impose symmetry and sum rules, find the modes, and apply Gonze and Lee's formulas."}, "caution": "Some of these results are doubtful; see the notes after them.", "structure": {"cell": {"a": 4.356, "b": 20.049, "c": 16.136, "beta": 93.91}, "sites": [["Pb", "4e", 0.0681, 0.1471, 0.1807], ["Pb", "4e", 0.1199, 0.2559, 0.4164], ["Fe", "2a", 0, 0, 0], ["Sb", "4e", 0.251, 0.6647, 0.8896], ["Sb", "4e", 0.2967, 0.5664, 0.1112], ["Sb", "4e", 0.3476, 0.0462, 0.8142], ["S", "4e", 0.0189, 0.5951, 0.5929], ["S", "4e", 0.0582, 0.0133, 0.2902], ["S", "4e", 0.1013, 0.1161, 0.4912], ["S", "4e", 0.1681, 0.2051, 0.7031], ["S", "4e", 0.3334, 0.7281, 0.4653], ["S", "4e", 0.3778, 0.6691, 0.1935], ["S", "4e", 0.4273, 0.5503, 0.4055]], "relaxed_in": "B3LYP", "starting_structure": "a measured one from the Crystallography Open Database"}, "values": {"electronic_permittivity": null, "static_permittivity": null, "refractive_index": null, "birefringence": null, "lowest_optical_vibration_at_Γ_in_cm⁻¹": null, "highest_vibration_at_Γ_without_the_longitudinal_shift_in_cm⁻¹": null, "highest_vibration_at_Γ_with_the_longitudinal_shift_in_cm⁻¹": null}, "notes_on_the_results": {"notes": ["Our DFT code calculated the response to a field by perturbation theory in B3LYP, for the relaxed crystal, in its magnetic order.", "This tool's values are printed only as calculated, and are too unsure to count as results. The response to a field didn't converge with the k-points of our usual mesh, and a run on a finer one gave no result.", "Electronic permittivity ε∞, with the ions held: 6.76 along b, and from 7.35 to 7.87 in the plane of a and c, with a mean of 7.32. Well below the gap and above the vibrations, the mean gives a refractive index of 2.706, and the birefringence is 0.206.", "Born charges in e, as means over directions, with their range over an element's sites: Pb +3.64, Fe +2.58, Sb +2.88 to +3.16, S −2.76 to −2.32.", "The run for the vibrations at Γ was stopped at our time limit, so neither they nor the static permittivity are given."], "on_the_method": {"caveats": ["This tool's values are printed only as calculated, and are too unsure to count as results."]}}, "run_times": {"this_calculation": ["Our DFT code, B3LYP DFPT Γ-point phonons with their ground state, unfinished (50 atoms, 4 k-points, spin-polarised): 20 h on 32 vCPUs (Intel Xeon).", "Our DFT code, B3LYP single point (50 atoms, 8 k-points, spin-polarised): 10 min on 16 vCPUs (Intel Xeon).", "Our DFT code, B3LYP DFPT permittivity and Born charges with their ground state (50 atoms, 8 k-points, spin-polarised): 9.7 h on 32 vCPUs (AMD EPYC).", "Our DFT code, B3LYP DFPT permittivity and Born charges with their ground state, unfinished (50 atoms, 32 k-points, spin-polarised): 20 h on 32 vCPUs (AMD EPYC).", "Together these used 1592 vCPU-hours."]}}